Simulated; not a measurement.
{"formula": "CsCeCoS3", "space_group": "Cmcm", "property": "electric field gradients and quadrupole couplings", "method": {"name": "r²SCAN+rVV10", "program": "dft", "known_error": "In our tests on 74 crystals, none a known magnet or with a U, 83 quadrupole couplings lay typically 10% from the measured ones, but small ones can be far off, and in four salts with nearly degenerate d orbitals Fe's Mössbauer splittings were mostly 1.6 to 3 times too large."}, "notes": ["The gradients are for atoms at rest. Vzz is the tensor's principal value of largest size. A coupling is the size of eQVzz/h, for the isotope's tabulated quadrupole moment Q (Stone, IAEA, INDC(NDS)-0833, 2021). A site's number counts its element's sites in the structure's order.", "Spin–orbit coupling is left out, which can move the gradients at and beside Ce. In our tests it moved some heavy elements' by next to nothing, and Bi's in Bi₂Se₃ by over half.", "The gradients are those of the magnetic state, whose order, uneven filling of the orbitals or slight distortion can give a site a gradient or an asymmetry that the structure's symmetry forbids. Where it makes a site's atoms differ, the largest is given. An NQR line leaves out the hyperfine field of that order, which would split it.", "The remaining notes are on the crystal's structure and ground state.", "r²SCAN leaves the 4f electron of trivalent Ce at the Fermi level, which can make an insulator a metal. A partly filled 4f shell has several states in r²SCAN, and a calculation can end in one that is up to 0.1 eV per atom above the lowest.", "Without a U, r²SCAN+rVV10 can turn an insulating sulfide or selenide with moments into a metal, as r²SCAN did GaV₄S₈ in our tests, though most such metals had no gap in HSE06 either.", "r²SCAN+rVV10 can give a metal moments that are too large, or that the real one lacks, and can choose the wrong order."], "caution": "Some of these results are doubtful; see the notes after them.", "structure": {"cell": {"a": 4.037, "b": 15.207, "c": 10.627}, "sites": [["Cs", "4c", 0, 0.2641, 0.25], ["Ce", "4a", 0, 0, 0], ["Co", "4c", 0, 0.5372, 0.25], ["S", "4c", 0, 0.9505, 0.25], ["S", "8f", 0, 0.3833, 0.5684]], "relaxed_in": "r²SCAN+rVV10", "starting_structure": "a calculated one from the Alexandria database"}, "values": {"sites": {"Cs": {"Vzz_1e21_V_per_m2": 6.08, "asymmetry": 0.94, "isotope": "133Cs", "quadrupole_coupling_size_MHz": 0.504, "highest_NQR_line_MHz": 0.098}, "Ce": {"Vzz_1e21_V_per_m2": null}, "Co": {"Vzz_1e21_V_per_m2": 1.98, "asymmetry": 0.89, "Vzz_axis": "along a", "isotope": "59Co", "quadrupole_coupling_size_MHz": 20.1, "highest_NQR_line_MHz": 3.93}, "S1": {"Vzz_1e21_V_per_m2": 5.06, "asymmetry": 0.7, "isotope": "33S", "quadrupole_coupling_size_MHz": 8.49, "highest_NQR_line_MHz": 4.58}, "S2": {"Vzz_1e21_V_per_m2": 4.87, "asymmetry": 0.28, "isotope": "33S", "quadrupole_coupling_size_MHz": 8.17, "highest_NQR_line_MHz": 4.14}}}, "ground_state": {"method": "r²SCAN+rVV10", "program": "dft", "energy_above_hull_meV_per_atom": 0, "magnetic_order": "ferrimagnetic"}, "notes_on_the_results": {"notes": ["In 10²¹ V/m², Vzz comes out as +7.57 (asymmetry 0.97) at Ce. That isn't given as a value, since the f shell may be partly filled, and this calculation can't be relied on for which of its orbitals are filled.", "By Löwdin's projections, Co's d orbitals hold 7.54 electrons, and dxy + dx²−y² − (dxz + dyz)/2 − dz² is +0.03, with z along the axis of Vzz. These counts move charge from anions to cations, so they compare only between sites with like neighbours, and to about 0.03 electron. A positive imbalance makes Vzz more positive, but uneven p orbitals, which aren't counted, often outweigh it.", "At Cs, S1 and S2, a coarser mesh of k-points may change the gradient by up to a quarter, or by 0.04 × 10²¹ V/m² where it is small.", "Where the asymmetry is near 1, Vzz's sign and axis say little."]}, "run_times": {"this_property": ["r²SCAN+rVV10 single point with electric field gradients, 2 runs (12 atoms, spin-polarised): 1.9 min (288 k-points) and 7.7 min (648 k-points) on 16 vCPUs (Intel Xeon).", "r²SCAN+rVV10 single point (12 atoms, 288 k-points, spin-polarised): 2.2 min on 16 vCPUs (Intel Xeon).", "Together these used 3.2 vCPU-hours."]}}